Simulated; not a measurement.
{"material": "amorphous SiO₂/largely crystalline HfO₂ with an oxide layer of 75% Ga and 25% Eu", "family": "dipole layers between amorphous silica and largely crystalline hafnia", "design": {"dopant": "Eu", "codopant": "Ga", "share": 75}, "added_cations_1e14_per_cm2": {"Eu": 1.81, "Ga": 5.44}, "method": "Learned potentials made this structure. NEP89 quenched the two films, and PET-MAD relaxed them, and then, with every mass set to 25 u, melted the middle of the stack at 5000 K, held it at 3200 K for 4.5 ps, cooled it to 1400 K in 9 ps and then to 100 K, and relaxed it. r²SCAN in VASP at 420 eV (PAW, Γ point, dipole correction) then relaxed it for up to 12 steps, towards 0.12 eV/Å. Atoms tagged 0 stayed where the potentials put them, and those tagged 2 moved as one body. A threshold shift is the vacuum step of a blank, which is the same stack with a layer of HfO₂, less this stack's. The learned potential is poor for open 4f shells, so it melted Y in place of Eu, and only the DFT relaxation tells the two apart. There Eu is trivalent, with its 4f electrons held in the core, so their levels are left out of the gap. Our DFT code has no PAW file of Eu, Gd or Yb with 4f in the core, so VASP calculated these cells. The undoped ones are our DFT code's.", "check_against_measurements": "This method missed its check: for six elements, differences between mean shifts were 0.32 V off, where 0.25 was allowed and predicting no change gives 0.44. That supports a large change's direction, and not its size. The other quantities are unchecked. No measured shift was compared for Eu. No measured shift was compared for Ga.", "limits": "There is no silicon channel, gate metal or fixed charge, and the layer was put at the interface by hand. The potentials have no explicit long-range electrostatics. PET-MAD's energies favour large dipoles more than r²SCAN's do, so it probably exaggerates differences between layers. The slab's free faces can set its gap. The melt's height is fixed by an assumed volume for each oxide, which the added thickness mostly repeats.", "note": "This is one small glass. Its step scatters from glass to glass by 0.6 to 1.2 V, depending on the layer, so only the mean of many is a prediction. A state's shares are of its weight inside VASP's PAW spheres, and another division would give other shares.", "zero_of_the_shifts": "The blank only adds HfO₂ to HfO₂, which should shift nothing, yet its vacuum step lies 0.26 ± 0.05 V from that of the stack with no layer, for an unknown cause. So the zero of these shifts is unsure by about that much, and those from the blank were mostly more negative than the measured ones. This layer's mean shift is negative from the blank and positive from the stack with no layer, so the calculation doesn't show which way it moves a threshold.", "threshold_shift_of_all_cells_V": {"mean": -0.096, "standard_error": 0.076, "cells": 128, "mean_from_the_stack_with_no_layer": 0.169}, "r2SCAN": {"vacuum_step_hafnia_less_silica_eV": -1.846, "slab_gap_eV": 3.787, "highest_filled_state_shares": {"Si": 0.0, "O": 0.92, "Hf": 0.02, "Eu": 0.05, "Ga": 0.01}, "lowest_empty_state_shares": {"Si": 0.0, "O": 0.19, "Hf": 0.71, "Eu": 0.0, "Ga": 0.09}, "threshold_shift_V": 0.068, "largest_force_left_eV_per_angstrom": 0.25, "dopants": {"Eu": {"effective_coordination_number": 4.61, "oxygen_bond_angstrom": 2.313, "share_of_its_oxygens_on_Si": 0.56, "share_of_its_oxygens_on_Hf": 0.56}, "Ga": {"effective_coordination_number": 4.08, "oxygen_bond_angstrom": 1.882, "share_of_its_oxygens_on_Si": 0.3, "share_of_its_oxygens_on_Hf": 0.7}}, "Si_O_Si_bridges": 41, "oxygens_on_one_Si": 14, "O_O_bonds": 0}, "structure_from_the_learned_potentials": {"cell_angstrom": [10.5, 10.5, 29.0], "elements": "Si O O Si O O O O O O O O O O Si O O O O Si O Si O Si O O O Si O O Si O Si Si O O O O O Si O O Si Si Si Si Si O O O O O O Si Si O O O Si Si Si Si O O O O O O Si Si O O O O O Hf O O Hf Hf O O O Hf Hf O Hf O Hf O O Hf O O O O O O O O O O Hf Hf O Hf O Hf Hf Hf O O Hf O O O O O O O O Hf O O O O O O Hf O O Hf O Hf Hf O Hf O Hf Hf Hf O O O Eu Ga Ga Ga O O O Ga Ga O O O Eu O O O O O O Ga", "tags": "01100000110010110111111101010010011001101110101111100110110000110000011012222112121222122211122222122121112111112111221112112121122211112221212211111111111111111111", "positions_angstrom": [[5.218, 5.362, 8.104], [0.658, 4.828, 9.558], [8.34, 1.396, 11.092], [4.324, 3.213, 6.215], [1.137, 1.319, 6.03], [6.629, 0.207, 6.233], [0.399, 10.289, 8.185], [4.559, 6.758, 7.545], [4.966, 4.084, 11.801], [3.087, 2.385, 12.006], [2.836, 3.386, 5.573], [2.194, 7.564, 6.76], [0.777, 8.864, 10.381], [7.838, 1.337, 8.35], [1.64, 3.559, 9.358], [9.783, 7.184, 11.708], [4.456, 1.588, 6.343], [8.884, 8.635, 9.651], [5.637, 5.411, 9.692], [8.916, 5.309, 16.172], [0.83, 3.641, 13.927], [4.229, 9.976, 9.528], [3.153, 0.439, 10.279], [6.981, 4.667, 13.82], [0.028, 6.51, 5.612], [6.691, 3.09, 10.118], [10.154, 7.907, 7.766], [0.127, 8.57, 11.922], [5.563, 3.87, 5.339], [4.366, 4.037, 7.637], [3.421, 3.893, 11.515], [4.326, 9.26, 6.392], [7.028, 4.199, 6.04], [9.576, 4.847, 9.191], [9.403, 9.578, 12.26], [3.38, 8.829, 8.757], [7.637, 2.713, 6.249], [5.283, 9.364, 10.542], [6.316, 9.39, 12.873], [1.472, 2.885, 6.309], [2.299, 9.722, 17.801], [7.059, 7.515, 11.174], [5.799, 8.388, 11.743], [0.607, 7.782, 6.442], [2.131, 4.549, 13.944], [0.201, 0.11, 6.563], [8.552, 7.356, 10.639], [7.284, 4.794, 12.163], [8.345, 4.718, 14.774], [0.036, 5.045, 16.45], [1.071, 0.713, 12.152], [1.792, 2.91, 7.901], [9.182, 0.542, 6.252], [6.255, 4.463, 10.901], [8.006, 2.223, 9.713], [9.522, 5.233, 7.662], [9.152, 3.307, 9.406], [3.055, 4.078, 9.959], [10.381, 8.952, 8.998], [7.81, 1.194, 6.748], [5.103, 0.162, 6.785], [3.623, 8.076, 7.331], [1.182, 2.286, 10.236], [8.491, 4.526, 17.611], [5.194, 0.178, 8.392], [0.514, 9.245, 5.728], [6.644, 5.122, 7.336], [0.252, 3.848, 5.836], [9.777, 5.136, 6.074], [2.146, 1.355, 11.16], [2.618, 4.94, 12.445], [8.309, 4.967, 5.353], [9.403, 2.32, 18.98], [5.462, 8.421, 21.837], [5.463, 5.702, 21.652], [1.965, 6.957, 23.234], [1.964, 5.703, 21.652], [6.404, 3.126, 14.029], [9.585, 8.276, 17.186], [5.46, 1.701, 23.226], [2.204, 6.94, 18.721], [3.71, 0.408, 23.59], [1.676, 2.047, 18.395], [7.211, 9.539, 22.123], [0.212, 4.294, 22.14], [1.959, 3.176, 21.844], [4.907, 0.014, 15.673], [7.208, 2.849, 23.66], [8.959, 1.702, 23.228], [8.962, 3.18, 21.847], [1.187, 8.552, 13.156], [1.898, 6.135, 16.676], [7.214, 9.731, 20.053], [7.211, 8.103, 23.656], [1.955, 0.453, 21.639], [8.966, 5.708, 21.658], [8.958, 0.454, 21.639], [1.964, 8.424, 21.836], [3.738, 6.918, 16.596], [0.21, 2.848, 23.661], [5.46, 0.451, 21.638], [5.474, 3.971, 18.109], [3.712, 4.291, 22.132], [2.051, 0.316, 19.384], [0.211, 4.673, 19.813], [3.647, 2.951, 18.031], [3.713, 8.105, 23.655], [3.722, 8.276, 18.124], [8.592, 0.74, 15.949], [1.426, 9.366, 14.961], [6.914, 1.701, 19.328], [9.214, 1.408, 13.882], [5.463, 6.955, 23.235], [2.06, 6.027, 14.643], [3.627, 4.54, 19.965], [3.591, 9.105, 15.124], [7.208, 0.407, 23.595], [3.715, 5.66, 23.607], [8.696, 10.095, 17.723], [3.73, 9.562, 19.989], [0.922, 7.839, 16.457], [3.713, 9.54, 22.119], [3.955, 1.576, 19.385], [2.136, 4.401, 17.793], [7.213, 5.66, 23.613], [3.373, 3.931, 14.81], [8.963, 8.426, 21.845], [7.419, 2.096, 16.683], [0.156, 3.318, 17.839], [5.462, 3.176, 21.841], [0.22, 5.661, 23.616], [1.958, 1.701, 23.227], [10.178, 2.174, 16.29], [5.541, 0.229, 19.477], [5.465, 5.425, 19.549], [9.429, 7.217, 18.87], [0.214, 9.542, 22.121], [0.207, 0.407, 23.596], [8.965, 6.958, 23.241], [8.798, 0.514, 19.53], [7.212, 4.294, 22.138], [0.181, 10.146, 19.904], [3.71, 2.849, 23.656], [0.217, 8.104, 23.654], [4.207, 6.949, 14.247], [7.246, 3.128, 18.132], [0.449, 2.024, 14.594], [9.024, 5.676, 19.667], [4.348, 1.918, 16.44], [5.137, 9.829, 17.661], [8.599, 5.878, 9.922], [9.761, 0.817, 12.146], [4.709, 2.755, 14.676], [8.594, 6.891, 16.23], [9.986, 9.67, 15.588], [5.923, 5.719, 14.374], [6.827, 0.867, 13.1], [6.877, 10.457, 15.202], [4.631, 7.44, 12.266], [4.786, 1.08, 13.954], [7.366, 4.773, 19.957], [5.21, 7.204, 19.0], [1.705, 0.769, 14.859], [1.957, 5.458, 19.711]]}, "structure_after_r2SCAN": {"cell_angstrom": [10.5, 10.5, 29.0], "elements": "Si O O Si O O O O O O O O O O Si O O O O Si O Si O Si O O O Si O O Si O Si Si O O O O O Si O O Si Si Si Si Si O O O O O O Si Si O O O Si Si Si Si O O O O O O Si Si O O O O O Hf O O Hf Hf O O O Hf Hf O Hf O Hf O O Hf O O O O O O O O O O Hf Hf O Hf O Hf Hf Hf O O Hf O O O O O O O O Hf O O O O O O Hf O O Hf O Hf Hf O Hf O Hf Hf Hf O O O Eu Ga Ga Ga O O O Ga Ga O O O Eu O O O O O O Ga", "tags": "01100000110010110111111101010010011001101110101111100110110000110000011012222112121222122211122222122121112111112111221112112121122211112221212211111111111111111111", "positions_angstrom": [[5.218, 5.362, 8.104], [0.596, 4.838, 9.575], [8.252, 1.355, 11.022], [4.324, 3.213, 6.215], [1.137, 1.319, 6.03], [6.629, 0.207, 6.233], [0.399, 10.289, 8.185], [4.559, 6.758, 7.545], [4.894, 4.084, 11.753], [3.014, 2.404, 11.945], [2.836, 3.386, 5.573], [2.194, 7.564, 6.76], [0.732, 8.85, 10.407], [7.838, 1.337, 8.35], [1.576, 3.577, 9.337], [9.673, 7.214, 11.717], [4.456, 1.588, 6.343], [8.858, 8.69, 9.62], [5.638, 5.411, 9.674], [8.831, 5.255, 16.002], [0.736, 3.587, 13.734], [4.198, 10.015, 9.523], [3.086, 0.484, 10.195], [6.899, 4.544, 13.689], [0.028, 6.51, 5.612], [6.547, 3.014, 10.061], [10.154, 7.907, 7.766], [0.041, 8.583, 11.944], [5.563, 3.87, 5.339], [4.366, 4.037, 7.637], [3.359, 3.909, 11.432], [4.326, 9.26, 6.392], [7.028, 4.199, 6.04], [9.515, 4.886, 9.198], [9.287, 9.598, 12.233], [3.38, 8.829, 8.757], [7.637, 2.713, 6.249], [5.228, 9.547, 10.691], [5.798, 8.903, 13.11], [1.472, 2.885, 6.309], [2.212, 9.664, 17.466], [6.99, 7.636, 11.103], [5.575, 8.22, 11.645], [0.607, 7.782, 6.442], [2.026, 4.511, 13.79], [0.201, 0.11, 6.563], [8.489, 7.414, 10.599], [7.254, 4.741, 12.053], [8.247, 4.6, 14.649], [-0.06, 4.963, 16.288], [1.013, 0.69, 12.088], [1.792, 2.91, 7.901], [9.182, 0.542, 6.252], [6.187, 4.407, 10.85], [7.925, 2.235, 9.69], [9.522, 5.233, 7.662], [9.028, 3.376, 9.456], [3.016, 4.075, 9.879], [10.381, 8.952, 8.998], [7.81, 1.194, 6.748], [5.103, 0.162, 6.785], [3.623, 8.076, 7.331], [1.094, 2.308, 10.212], [8.384, 4.53, 17.464], [5.194, 0.178, 8.392], [0.514, 9.245, 5.728], [6.644, 5.122, 7.336], [0.252, 3.848, 5.836], [9.777, 5.136, 6.074], [2.076, 1.367, 11.105], [2.524, 4.956, 12.313], [8.309, 4.967, 5.353], [9.296, 2.246, 18.758], [5.365, 8.312, 21.552], [5.366, 5.593, 21.367], [1.868, 6.847, 22.949], [1.867, 5.594, 21.367], [6.314, 3.002, 13.824], [9.453, 8.229, 16.985], [5.363, 1.592, 22.941], [2.15, 6.896, 18.489], [3.613, 0.299, 23.305], [1.596, 1.959, 18.174], [7.114, 9.429, 21.838], [0.115, 4.184, 21.855], [1.862, 3.067, 21.559], [4.869, -0.058, 15.452], [7.112, 2.739, 23.375], [8.862, 1.592, 22.943], [8.865, 3.07, 21.562], [1.097, 8.576, 13.176], [1.776, 6.06, 16.481], [7.12, 9.63, 19.793], [7.114, 7.993, 23.371], [1.858, 0.343, 21.354], [8.869, 5.598, 21.374], [8.862, 0.345, 21.354], [1.867, 8.314, 21.551], [3.636, 6.775, 16.364], [0.113, 2.738, 23.376], [5.363, 0.341, 21.353], [5.352, 3.872, 17.866], [3.615, 4.182, 21.848], [1.968, 0.204, 19.092], [0.125, 4.579, 19.556], [3.558, 2.852, 17.749], [3.616, 7.995, 23.37], [3.671, 8.193, 17.778], [8.528, 0.748, 15.736], [1.397, 9.372, 14.995], [6.822, 1.599, 19.12], [9.193, 1.4, 13.774], [5.366, 6.845, 22.95], [1.934, 5.977, 14.485], [3.54, 4.446, 19.716], [3.528, 9.029, 15.093], [7.112, 0.297, 23.31], [3.618, 5.55, 23.322], [8.534, 10.036, 17.485], [3.629, 9.465, 19.7], [0.779, 7.747, 16.317], [3.616, 9.43, 21.834], [3.878, 1.464, 19.073], [2.059, 4.318, 17.571], [7.116, 5.55, 23.328], [3.258, 3.839, 14.638], [8.866, 8.316, 21.56], [7.365, 2.072, 16.494], [0.094, 3.232, 17.661], [5.365, 3.066, 21.556], [0.123, 5.551, 23.331], [1.862, 1.592, 22.942], [10.128, 2.122, 16.124], [5.451, 0.131, 19.222], [5.334, 5.348, 19.278], [9.319, 7.154, 18.65], [0.117, 9.432, 21.836], [0.11, 0.297, 23.311], [8.868, 6.849, 22.956], [8.692, 0.43, 19.268], [7.115, 4.184, 21.853], [0.091, 10.053, 19.61], [3.613, 2.739, 23.371], [0.12, 7.995, 23.37], [4.161, 6.968, 13.967], [7.153, 3.069, 17.964], [0.443, 1.964, 14.438], [8.904, 5.547, 19.34], [4.287, 1.812, 16.185], [5.099, 9.741, 17.412], [8.544, 5.959, 9.868], [9.699, 0.843, 12.055], [4.592, 2.653, 14.394], [8.503, 6.839, 16.006], [9.959, 9.691, 15.491], [5.832, 5.618, 14.198], [6.669, 0.452, 12.799], [6.839, 10.43, 14.956], [4.411, 7.152, 11.78], [4.688, 0.942, 13.697], [7.222, 4.634, 19.708], [5.117, 7.12, 18.712], [1.728, 0.756, 14.798], [1.872, 5.389, 19.442]]}, "run_times": ["melt and quench of 2 cells with the learned potential PET-MAD, 64 runs (164 atoms): 3,142 to 5,667 s each on 4 vCPUs (AMD EPYC).", "r²SCAN relaxation in VASP, 128 runs (164 atoms): 1,102 to 7,473 s each on 16 vCPUs (AMD EPYC, Intel Xeon).", "HSE06 single point in VASP, 4 runs (164 atoms): 1,458 to 1,995 s each on 16 vCPUs (AMD EPYC, Intel Xeon)."]}